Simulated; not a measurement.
{"formula": "AcMoO3", "space_group": "Imma", "property": "relaxed structure and formation energy", "method": {"name": "r²SCAN+U (U = 2.7 eV on Mo)", "program": "our DFT code", "known_error": "On oxides and halides with a U in our tests, it missed measured formation enthalpies by 0.03 eV per atom and volumes by 1% on average."}, "notes": ["The values with spin–orbit coupling rest on a further run, with no atom moved and the spins started along c. All the others leave it out.", "The hull is built from a list of measured and predicted phases of these elements, in the same method. Most of those were relaxed by a learned potential and then loosely by DFT, which in a few left the potential's cell as it was.", "The energies of the metals with a U, and of O₂, F₂ and Cl₂, each have a shift that is fitted to measured formation enthalpies.", "A label such as O1 counts that element's sites, in the structure's order.", "The formation energy is relative to fcc Ac, Mo's fitted energy and O₂'s fitted energy.", "In r²SCAN+U, our DFT code puts Mo₂O₃, of which our lists have no measured sample, 0.2 eV per Mo below a mixture of Mo and MoO₂, with the metal at its fitted energy. VASP, whose U acts on other orbitals, puts it 0.1 eV above. So the energy of a reaction in which trivalent Mo changes its valence is unsure by a few tenths of an eV per Mo, which can bear on the energy above the hull. The U also works against Mo–Mo bonds, and removes the pairs of MoO₂'s measured structure.", "Actinium has no stable isotope, so this crystal is radioactive.", "The gap in r²SCAN+U may be too narrow, but a U on Mo or W can also open a gap in a crystal that is really a metal.", "r²SCAN+U can choose the wrong magnetic order, or give one to a crystal that really has none."], "caution": "Some of these results are doubtful; see the notes after them.", "structure": {"cell": {"a": 5.772, "b": 8.23, "c": 5.904}, "sites": [["Ac", "4e", 0, 0.25, 0.4894], ["Mo", "4a", 0, 0, 0], ["O", "4e", 0, 0.25, 0.9109], ["O", "8g", 0.25, 0.0524, 0.25]], "relaxed_in": "r²SCAN+U (U = 2.7 eV on Mo)", "before_relaxation": {"source": "a calculated one from the Alexandria database", "space_group": "Imma", "cell": {"a": 5.846, "b": 8.394, "c": 5.975}, "sites": [["Ac", "4e", 0, 0.25, 0.4852], ["Mo", "4a", 0, 0, 0], ["O", "4e", 0, 0.25, 0.8993], ["O", "8g", 0.25, 0.0615, 0.25]]}}, "values": {"formation_energy_eV_per_atom": -2.935, "energy_above_hull_meV_per_atom": 9, "band_gap_eV": 3.0, "gap_is_direct": false, "least_direct_gap_eV": 3.5, "density_g_per_cm3": 8.79, "volume_Å3_per_atom": 14.02, "magnetic_order": "antiferromagnetic", "kind_of_order_is_decided_in_this_method": true, "net_moment_μB_per_formula_unit": 0.0, "formation_energy_with_spin_orbit_eV_per_atom": -2.93, "band_gap_with_spin_orbit_eV": 2.98, "dimensions_of_bonding": 3, "is_polar": false, "nearest_neighbours_Å": {"Mo–O": 2.11, "Ac–O": 2.49}, "neighbours": {"Ac": "11 O (5 at 2.49 to 2.59 and 6 at 2.95 to 3.26 Å) [1 more O at 3.42 Å]", "Mo": "6 O (4 at 2.11 and 2 at 2.12 Å) [MoO₆ octahedron, angles 86 to 94°]", "O1": "2 Mo at 2.12 Å (151° apart) and 3 Ac (1 at 2.49 and 2 at 2.95 Å)", "O2": "2 Mo at 2.11 Å (156° apart) and 4 Ac (2 at 2.59 and 2 at 3.26 Å)"}, "shortest_distances_of_other_pairs_Å": {"Ac–Mo": 3.54}, "lowest_mixture_of_other_formulas": [{"formula": "Ac4Mo2O11", "space_group": "P4_2/n", "share_of_atoms": 0.85, "formation_energy_eV_per_atom": -3.15, "structure_is_by_analogy": true}, {"formula": "Mo2O3", "space_group": "R-3c", "share_of_atoms": 0.083, "formation_energy_eV_per_atom": -1.926, "structure_is_by_analogy": true}, {"formula": "Mo", "share_of_atoms": 0.067}], "energy_above_that_mixture_meV_per_atom": -96}, "notes_on_the_results": {"notes": ["DFT reaches this structure both by itself and after a learned potential has taken the relaxation's first steps. No distortion of lower symmetry was looked for, except any that an order of spins or orbitals brings, so the crystal may be unstable against one.", "Through its 11 O, Ac shares faces with 4 Ac and 6 Mo, edges with 2 Ac and 2 Mo, and corners with 10 Ac. Through its 6 O, Mo shares faces with 6 Ac, edges with 2 Ac, and corners with 6 Mo (Mo–O–Mo 151 to 156°).", "The crystal lies 9 meV per atom above another structure of this formula, one built by analogy in space group Pnma. That structure has a formation energy of −2.944 eV per atom and 14.1 Å³ per atom, and is listed with 20 atoms in its primitive cell. On its own mesh of k-points, that structure's gap is 3.4 eV in r²SCAN+U (a full calculation may find another magnetic order, and a gap that differs by about 1 eV).", "The lowest calculated mixture of competing phases rests on the fitted energy of Mo, with which that metal's compounds are usually off by 0.1 eV for each of its atoms, and seldom by over 0.3. Alloys and other metal-rich compounds of Mo are left out in r²SCAN+U, and one of them might lower the mixture.", "Occupations of the d shells' natural orbitals, out of 1 for each spin, with U = 2.7 eV on Mo: Mo, majority 0.97 × 2, 0.96, 0.29 × 2 and minority 0.26 × 2, 0.13 × 2, 0.12.", "The band gap is indirect, from the zone-boundary point k = (0.5, 0, 0.5) to Γ. The least direct gap lies at the zone-boundary point k = (0.5, 0, 0.5). Here k is in the reciprocal axes of the conventional cell."]}, "run_times": {"relaxation_and_ground_state": ["The learned potential PET-MAD, first guess at the structure, which DFT may not use (10 atoms): 10 s on 4 vCPUs (AMD EPYC).", "Our DFT code, r²SCAN+U single point, 12 runs: from 11 s (10 atoms, 48 k-points, light settings) to 88 s (10 atoms, 300 k-points, spin-polarised) on 4 vCPUs (Intel Xeon), summing to 7.3 min.", "Our DFT code, r²SCAN+U single point (10 atoms, 300 k-points, spin-polarised): 28 s on 16 vCPUs (Intel Xeon).", "Our DFT code, r²SCAN+U relaxation, 2 runs (10 atoms, spin-polarised): 52 s (144 k-points, 10 steps) and 58 s (4×4×4 k-mesh, 7 steps) on 16 vCPUs (Intel Xeon).", "Our DFT code, r²SCAN+U relaxation (10 atoms, 48 k-points, spin-polarised, 6 steps): 88 s on 4 vCPUs (Intel Xeon).", "Our DFT code, r²SCAN+U single point with band energies, 3 runs (10 atoms, 300 k-points, spin-polarised): from 22 s (bands at 30 k-points) to 38 s (bands at 94 k-points) on 16 vCPUs, summing to 85 s.", "Our DFT code, r²SCAN+U single point with band energies (10 atoms, 48 k-points, bands at 11 k-points, spin-polarised): 35 s on 4 vCPUs (Intel Xeon).", "Our DFT code, r²SCAN+U+SOC single point with band energies (10 atoms, 48 k-points, bands at 11 k-points): 33 s on 16 vCPUs (Intel Xeon).", "Together these used 1.8 vCPU-hours."]}}